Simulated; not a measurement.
{"formula": "Ba3In2O6", "space_group": "I4/mmm", "property": "refractive index and optical absorption", "method": {"name": "r²SCAN by independent particles, moved to HSE06's gap, without excitons, local fields, phonons or spin–orbit coupling", "program": "dft", "known_error": "In our tests on 54 crystals with direct gaps over 1.2 eV, it missed the refractive index measured below the gap by 3% on average, while Abbe numbers were about a quarter too high, and absorption near the edge was often only half the measured."}, "notes": ["The onsets share the error of HSE06's gap. In our tests on 31 oxides and halides of Zn, Cd, Ga, In, Ge, Sn or Sb, HSE06's gap was nearly always narrower than the measured one, by 0.55 eV on average.", "The remaining notes are on the crystal's structure and ground state.", "The gap of an oxide of Zn, Cd, In or tetravalent Sn in r²SCAN is often half the real one."], "caution": "Some of these results are doubtful; see the notes after them.", "values": {"refractive_index_at_long_wavelengths": 1.99, "electronic_permittivity": 3.97, "refractive_index_at_589_nm": 2.07, "refractive_index_at_589_nm_by_polarisation": {"across c": 2.09, "along c": 2.04}, "birefringence_at_long_wavelengths": 0.03, "birefringence_at_589_nm": 0.044, "abbe_number": null, "onset_of_direct_absorption_at_1_per_μm_eV": 2.85, "onset_above_band_gap_eV": 0.75, "onset_of_direct_absorption_at_10_per_μm_eV": 4.51, "direct_absorption_at_589_nm_per_μm": 0, "efficiency_of_an_ideal_solar_cell_0.5_μm_thick_by_direct_absorption_percent": 4.5}, "structure": {"cell": {"a": 4.203, "c": 21.652}, "sites": [["Ba", "2a", 0, 0, 0], ["Ba", "4e", 0, 0, 0.1831], ["In", "4e", 0, 0, 0.3977], ["O", "4e", 0, 0, 0.3016], ["O", "8g", 0, 0.5, 0.084]], "relaxed_in": "r²SCAN", "starting_structure": "a measured one from the Crystallography Open Database"}, "ground_state": {"method": "r²SCAN", "program": "dft", "energy_above_hull_meV_per_atom": 0, "magnetic_order": "none"}, "notes_on_the_results": {"notes": ["Every transition is moved up by 0.88 eV, which makes the least direct gap 2.84 eV, as in HSE06. The band gap in HSE06 is 2.10 eV, and without phonons nothing is absorbed between the two.", "The transition across r²SCAN's least direct gap, at Γ, is allowed: its Kane energy 2|p|²/m is 3.4 eV, as a mean over polarisations (3.5 across c and 3.2 along c). That is summed over the 3 transitions within about 0.03 eV of the lowest.", "The polarisations' onsets lie close together: their spread, from where one reaches 1 per μm to where all do, is 0.01 eV.", "Up to 10 eV, the mean ε₂, smoothed, has peaks of 1.1 at 3.1 eV and 4.9 at 7.8 eV.", "The mean index rises by 0.0880 from 656 to 486 nm, for an Abbe number of 12.2, which doesn't count, since the crystal absorbs at or near those wavelengths.", "Sunlight (AM1.5G) offers 12.5 mA/cm² above the band gap of 2.10 eV, of which a film 500 nm thick on a mirror, with no reflection at its front, absorbs 2.8. With only the radiative loss of a perfect absorber with that gap, a film's efficiency would be 4.5%. That counts only direct absorption. With so indirect a gap a real film also absorbs with a phonon's help, as silicon does, and could be far more efficient."]}, "run_times": {"this_property": ["HSE06 single point with band energies (11 atoms, 147 k-points, bands at 2 k-points): 93 s on 16 vCPUs (Intel Xeon).", "r²SCAN single point with independent-particle optics, 2 runs (11 atoms, 100 k-points): 13 s (1 k-point for the optics, 33 empty bands) and 3.8 min (54 empty bands) on 4 vCPUs.", "Together these used 41 vCPU-minutes."]}}